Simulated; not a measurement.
{"guest": "F", "face": "W(100)", "about": "F on the face and between the atoms under it. That bears on whether it gathers at the face of a growing film of W, or is buried in it.", "coverage": "1 F atom in the cell, or 1.2 on each nm²", "method": "Plane-wave PAW DFT in VASP 6.6.1, with its usual datasets at 450 eV. rev-vdW-DF2 made the structures, from the proposals of the learned potential PET-MAD. RPBE, BEEF-vdW and r²SCAN+rVV10 are single points on those, with all lengths scaled to each one's own lattice. The face is an ideal one, in a small cell with no other defect, and energies are electronic unless they say otherwise. The slab is W56, 9.4 Å thick with its lowest 16 atoms held, in a cell of 0.81 nm² by 23 Å. Its k-mesh is 3×3 for structures and 4×4 shifted for energies, which are extrapolated from a Gaussian smearing of 0.2 eV, and have a dipole correction. The slab's runs have no spin, and each state was tested for a magnet from one start in rev-vdW-DF2. Against rev-vdW-DF2's, lengths are +0.8% in RPBE, +0.5% in BEEF-vdW, -0.1% in r²SCAN+rVV10. A depth is measured from the surface that a ball of radius 4 Å traces as it rolls over the film's nuclei. An atom is on the face where that is negative, shallow down to 2.15 Å, and deep from there to 4.3 Å.", "search": "PET-MAD relaxed 138 starts of the atom, on the face and under it, and found 13 minima that leave the other atoms on their sites. DFT relaxed the lowest few of each zone, and also started in up to three shallow holes where PET-MAD has no minimum. A zone's state is the lowest that ended there. Any structure in which whole planes of the film had slid was set aside, even if lower, since these values are for the unfaulted film. PET-MAD then tried 25 bands between near minima, and 48 pushes of the atom. A top is the highest saddle that DFT converged on the lowest route that was found between two states, and was followed down on both sides. A route may begin at any site on the face whose depth is less than −0.8 Å, since moves along the face are taken to be easier. A lower state or route may exist, and a hop this near the face needn't have the bulk's barrier. Last, as a test, each buried state with a film atom over 0.6 Å off its clean site was shaken at random, by about 0.08 Å an atom, and relaxed again. One such shake can miss an unstable state.", "known_errors": ["Our check against measurements, mostly quoted ones, had only lone atoms in pure metals, with no halogen and only two on a lattice site. It added the interstitials' zero-point energies. For the deepest H's energy against the enthalpy of solution in the bulk, in 14 cases (H), rev-vdW-DF2 was off by a mean 0.11 eV (24% of their mean size), and by 21% in the changes between them, which met our mark. The first figure is 42% in RPBE, 52% in BEEF-vdW and 23% in r²SCAN+rVV10. For the face's state against the deepest, beside the enthalpy of segregation, in 15 cases (C, S, Si and H), rev-vdW-DF2 was off by a mean 0.29 eV (23% of their mean size), and by 56% in the changes between them, which missed our mark. The first figure is 25% in RPBE, 25% in BEEF-vdW and 30% in r²SCAN+rVV10. Those on a lattice site were off by 0.70 eV (50%) and 0.75 eV (79%), against measurements that we had marked beforehand as weak.", "For the barriers against measured ones, most of which are of diffusion in the bulk and were set beside the inner hop's, in 15 cases (C, H, N and O), rev-vdW-DF2 was off by a mean 0.24 eV (18% of their mean size), and by 34% in the changes between them, which missed our mark. The first figure is 17% in RPBE, 19% in BEEF-vdW and 19% in r²SCAN+rVV10.", "In random samples, the differences between a case's states and tops moved by a mean 0.01 eV (1% of their mean size) and at most 0.10 eV, in 174 cases, with two more k-points each way in rev-vdW-DF2. Lone atoms' formation energies then moved by a mean 0.01 eV (1% of their mean size) and at most 0.14 eV, in 171 cases. The Bader charges' grid wasn't tested.", "Our DFT code, a second code with its own datasets, differed on the energies between states and tops by a mean 0.02 eV (1% of their mean size) and at most 0.14 eV, in 122 cases, and in r²SCAN+rVV10 by a mean 0.02 eV (1% of their mean size) and at most 0.15 eV, in 122 cases. It didn't repeat the formation energies.", "On lattice sites, a larger slab moved those differences in rev-vdW-DF2 by a mean 0.11 eV (13% of their mean size) and at most 0.53 eV, in 18 cases, and the formation energies by a mean 0.09 eV (5% of their mean size) and at most 0.59 eV, in 20 cases.", "Between the atoms, a larger slab moved those differences in rev-vdW-DF2 by a mean 0.08 eV (4% of their mean size) and at most 0.37 eV, in 9 cases, and the formation energies by a mean 0.05 eV (4% of their mean size) and at most 0.20 eV, in 9 cases.", "With three times the starts, on the same potential, 1 of 119 states and 1 of 15 tops were new or over 0.05 eV lower."], "states": {"on the face": {"formation_energy_eV": {"from": "HF less ½ H2, in the gas", "rev-vdW-DF2": -1.76, "RPBE": -1.61, "BEEF-vdW": -1.8, "r²SCAN+rVV10": -1.91, "range": "0.30 eV, 17% of their mean size", "signs": "agree"}, "in_rev-vdW-DF2": {"depth_Å": -1.92, "height_over_the_clean_face's_outermost_atoms_Å": 2.01, "nearest_neighbours_Å": {"W": [1.92]}, "bader_charge_e": -0.66, "largest_move_of_a_film_atom_Å": 0.11, "strain_energy_of_the_film_without_its_guests_on_the_structures_mesh_eV": 0.13, "wavenumbers_cm-1": "80 92 560", "it_and_its_neighbours_Å": "F 0.00 0.00 2.01; W -0.19 0.00 0.10"}}, "shallow": {"formation_energy_eV": {"from": "HF less ½ H2, in the gas", "rev-vdW-DF2": 4.6, "RPBE": 5.19, "BEEF-vdW": 4.96, "r²SCAN+rVV10": 4.85, "range": "0.59 eV, 12% of their mean size", "signs": "agree"}, "energy_over_that_on_the_face_eV": {"rev-vdW-DF2": 6.36, "RPBE": 6.8, "BEEF-vdW": 6.76, "r²SCAN+rVV10": 6.75, "range": "0.44 eV, 7% of their mean size", "signs": "agree"}, "in_rev-vdW-DF2": {"depth_Å": 2.04, "height_over_the_clean_face's_outermost_atoms_Å": -2.48, "nearest_neighbours_Å": {"W": [2.06, 2.26, 2.38, 2.38, 2.39, 2.4]}, "bader_charge_e": -0.83, "largest_move_of_a_film_atom_Å": 1.05, "strain_energy_of_the_film_without_its_guests_on_the_structures_mesh_eV": 2.73, "wavenumbers_cm-1": "118 120 388", "it_and_its_neighbours_Å": "F 0.00 0.00 -2.48; W 0.01 -0.01 -0.43; W 0.01 -0.01 -4.75; W 0.01 2.30 -3.06; W -2.31 -0.01 -3.06; W 2.32 -0.01 -3.06; W 0.01 -2.32 -3.06"}}, "deep": {"formation_energy_eV": {"from": "HF less ½ H2, in the gas", "rev-vdW-DF2": 5.39, "RPBE": 5.95, "BEEF-vdW": 5.69, "r²SCAN+rVV10": 5.55, "range": "0.56 eV, 10% of their mean size", "signs": "agree"}, "energy_over_that_on_the_face_eV": {"rev-vdW-DF2": 7.15, "RPBE": 7.56, "BEEF-vdW": 7.49, "r²SCAN+rVV10": 7.45, "range": "0.41 eV, 6% of their mean size", "signs": "agree"}, "in_rev-vdW-DF2": {"depth_Å": 3.13, "height_over_the_clean_face's_outermost_atoms_Å": -3.6, "nearest_neighbours_Å": {"W": [2.02, 2.02, 2.08, 2.08]}, "bader_charge_e": -0.83, "largest_move_of_a_film_atom_Å": 0.35, "strain_energy_of_the_film_without_its_guests_on_the_structures_mesh_eV": 2.6, "wavenumbers_cm-1": "360 459 612", "it_and_its_neighbours_Å": "F 0.00 0.00 -3.60; W 1.36 1.32 -2.88; W -1.36 -1.32 -2.88; W -1.23 1.23 -4.73; W 1.23 -1.24 -4.73"}}}, "barriers": {"rates": "By transition-state theory for one atom, at kT/h over the highest in free energy of the top and the two states, with no tunnelling or count of equivalent paths. Only that atom vibrates, harmonically and as in rev-vdW-DF2, with modes under 50 cm⁻¹ raised to that. At a top it has the two modes across its own motion.", "°C": [200, 300, 400], "from the face to the shallow state": {"route": "PET-MAD's route has 2 saddles, of which DFT tried the highest 2.", "inward": {"barrier_eV": {"rev-vdW-DF2": 6.72, "RPBE": 7.14, "BEEF-vdW": 7.1, "r²SCAN+rVV10": 7.11, "range": "0.42 eV, 6% of their mean size"}, "rev-vdW-DF2_zero_point_change_to_the_top_eV": 0.01, "rev-vdW-DF2_prefactor_at_300_°C_per_s": "6.9e+11", "log10_rate_constant_per_s": {"rev-vdW-DF2": [-59.9, -47.4, -38.6], "RPBE": [-64.4, -51.1, -41.8], "BEEF-vdW": [-63.9, -50.7, -41.4], "r²SCAN+rVV10": [-64.1, -50.8, -41.5], "range": [4.5, 3.7, 3.2]}}, "outward": {"barrier_eV": {"rev-vdW-DF2": 0.36, "RPBE": 0.34, "BEEF-vdW": 0.34, "r²SCAN+rVV10": 0.36, "range": "0.02 eV, 6% of their mean size"}, "rev-vdW-DF2_zero_point_change_to_the_top_eV": 0.02, "rev-vdW-DF2_prefactor_at_300_°C_per_s": "1.0e+12", "log10_rate_constant_per_s": {"rev-vdW-DF2": [7.9, 8.6, 9.1], "RPBE": [8.2, 8.8, 9.3], "BEEF-vdW": [8.2, 8.8, 9.3], "r²SCAN+rVV10": [8.0, 8.7, 9.1], "range": [0.3, 0.2, 0.2]}}, "top_in_rev-vdW-DF2": {"depth_Å": 1.81, "height_over_the_clean_face's_outermost_atoms_Å": -2.36, "nearest_neighbours_Å": {"W": [2.07, 2.07, 2.08, 2.44, 2.5]}, "bader_charge_e": -0.82, "largest_move_of_a_film_atom_Å": 0.94, "strain_energy_of_the_film_without_its_guests_on_the_structures_mesh_eV": 2.86, "wavenumbers_cm-1": "450 509", "it_and_its_neighbours_Å": "F 0.00 0.00 -2.36; W 0.76 -1.77 -3.12; W -1.78 0.75 -3.11; W 0.73 0.74 -0.55; W -1.57 -1.60 -1.40; W 0.62 0.63 -4.70"}, "minima_on_its_two_sides_in_rev-vdW-DF2": {"outer": {"is": "shallow", "depth_Å": 1.23, "eV_against_the_top_on_the_structures_mesh": -0.24}, "inner": {"is": "shallow", "depth_Å": 2.04, "eV_against_the_top_on_the_structures_mesh": -0.33}}}, "from the shallow state to the deep state": {"route": "PET-MAD's route has 2 saddles, of which DFT tried the highest 1. DFT tried the tops of 2 routes.", "inward": {"barrier_eV": {"rev-vdW-DF2": 0.87, "RPBE": 0.82, "BEEF-vdW": 0.79, "r²SCAN+rVV10": 0.76, "range": "0.11 eV, 14% of their mean size"}, "rev-vdW-DF2_zero_point_change_to_the_top_eV": 0.03, "rev-vdW-DF2_prefactor_at_300_°C_per_s": "9.7e+11", "log10_rate_constant_per_s": {"rev-vdW-DF2": [2.4, 4.1, 5.2], "RPBE": [3.0, 4.6, 5.6], "BEEF-vdW": [3.4, 4.8, 5.9], "r²SCAN+rVV10": [3.6, 5.0, 6.0], "range": [1.2, 0.9, 0.8]}}, "outward": {"barrier_eV": {"rev-vdW-DF2": 0.08, "RPBE": 0.06, "BEEF-vdW": 0.05, "r²SCAN+rVV10": 0.06, "range": "0.03 eV, of values near zero"}, "rev-vdW-DF2_zero_point_change_to_the_top_eV": -0.02, "rev-vdW-DF2_prefactor_at_300_°C_per_s": "7.5e+12", "log10_rate_constant_per_s": {"rev-vdW-DF2": [12.2, 12.4, 12.5], "RPBE": [12.5, 12.6, 12.6], "BEEF-vdW": [12.5, 12.6, 12.7], "r²SCAN+rVV10": [12.4, 12.5, 12.6], "range": [0.3, 0.2, 0.2]}}, "top_in_rev-vdW-DF2": {"depth_Å": 2.76, "height_over_the_clean_face's_outermost_atoms_Å": -3.3, "nearest_neighbours_Å": {"W": [1.99, 2.0, 2.1, 2.34, 2.4]}, "bader_charge_e": -0.84, "largest_move_of_a_film_atom_Å": 0.4, "strain_energy_of_the_film_without_its_guests_on_the_structures_mesh_eV": 2.74, "wavenumbers_cm-1": "393 668", "it_and_its_neighbours_Å": "F 0.00 0.00 -3.30; W -1.60 1.14 -2.93; W 1.19 -1.57 -2.96; W 1.06 1.03 -4.78; W -1.32 -1.35 -4.68; W 0.93 0.95 -1.30"}, "minima_on_its_two_sides_in_rev-vdW-DF2": {"outer": {"is": "shallow", "depth_Å": 2.02, "eV_against_the_top_on_the_structures_mesh": -0.81}, "inner": {"is": "deep", "depth_Å": 3.13, "eV_against_the_top_on_the_structures_mesh": -0.08}}}}, "run_times": ["rev-vdW-DF2 single points on a crystal at several volumes in VASP (1 atoms): 403 s on 16 vCPUs (AMD EPYC).", "RPBE single points on a crystal at several volumes in VASP (1 atoms): 21 s on 16 vCPUs (AMD EPYC).", "BEEF-vdW single points on a crystal at several volumes in VASP (1 atoms): 228 s on 16 vCPUs (Intel Xeon).", "r²SCAN+rVV10 single points on a crystal at several volumes in VASP (1 atoms): 94 s on 16 vCPUs (AMD EPYC).", "a search with the learned potential PET-MAD, 6 runs (56 to 57 atoms): 25 to 993 s each on 16 vCPUs (AMD EPYC, Intel Xeon).", "rev-vdW-DF2 relaxation of a slab in VASP, with the learned potential PET-MAD choosing the steps, 16 runs (56 to 57 atoms): 1,090 to 9,191 s each on 16 vCPUs (AMD EPYC, Intel Xeon).", "rev-vdW-DF2 single point on a slab in VASP, with Bader's charges by critic2, 9 runs (56 to 57 atoms): 711 to 1,111 s each on 16 vCPUs (AMD EPYC, Intel Xeon).", "RPBE, BEEF-vdW and r²SCAN+rVV10 single points on a slab in VASP, 6 runs (56 to 57 atoms): 3,030 to 5,862 s each on 16 vCPUs (AMD EPYC, Intel Xeon).", "rev-vdW-DF2 test for spin in VASP (56 atoms): 2,403 s on 16 vCPUs (AMD EPYC).", "rev-vdW-DF2 test for spin, force constants of a guest, and single point without it in VASP, 5 runs (57 atoms): 2,798 to 13,709 s each on 16 vCPUs (AMD EPYC, Intel Xeon).", "rev-vdW-DF2 search for a saddle in VASP, with the learned potential PET-MAD choosing the steps, 5 runs (57 atoms): 2,737 to 4,235 s each on 16 vCPUs (AMD EPYC, Intel Xeon).", "rev-vdW-DF2 band between two minima in VASP, with the learned potential PET-MAD choosing the steps, 2 runs (57 atoms): 3,397 to 24,679 s each on 32 vCPUs (Intel Xeon).", "rev-vdW-DF2 relaxations from a saddle's two sides in VASP, with the learned potential PET-MAD choosing the steps, 2 runs (57 atoms): 5,622 to 6,414 s each on 16 vCPUs (AMD EPYC).", "rev-vdW-DF2 relaxation of a molecule, and its single points in four functionals, in VASP, 2 runs (2 atoms): 132 to 278 s each on 16 vCPUs (AMD EPYC, Intel Xeon)."]}